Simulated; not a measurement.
{"series": "Ions by the loss of Cl from GeMe₄₋ₙClₙ, in the gas", "what_changes": "the number of Me ligands that Cl replaces, n", "about": "These values are gathered from the members' own records, and the series may have further members that aren't given here. A pair of members is compared in the methods that have both. The methods disagree on it if two put it in opposite orders, each by more than any stated margin, and it's otherwise too close to tell if one is within that margin. Signs are counted likewise. A percentage is null where the mean size is within the margin. Agreement between methods doesn't show that they're right.", "quantities": [{"quantity": "the threshold at 0 K of dissociative attachment, with the electron on what is lost, in eV", "methods_and_checks": ["A threshold is the least energy that an electron has to bring for the parts at rest, with no barrier or resonance calculated, and a negative one means that the step gives out energy. Single points in PySCF, in a triple-zeta basis with diffuse functions (quadruple zeta for CCSD(T)), on ωB97X-D3(BJ) structures, with a shared spin–orbit shift and, unless the value is vertical, zero-point energy. A member may never have been made. Each ion has the lowest form that any start reached. Other isomers weren't searched for, and may lie lower. Thresholds of attachment aren't checked against measurements."], "members": [{"member": "e⁻ + GeMe3Cl → GeMe3 + Cl⁻", "ωB97M-V": 0.92, "PBE0-D3(BJ)": 0.93, "r²SCAN-D4": 0.87, "B2GP-PLYP-D3(BJ)": 0.97, "CCSD(T)": 0.98}, {"member": "e⁻ + GeMe2Cl2 → GeMe2Cl + Cl⁻", "ωB97M-V": 0.69, "PBE0-D3(BJ)": 0.71, "r²SCAN-D4": 0.65, "B2GP-PLYP-D3(BJ)": 0.75, "CCSD(T)": 0.78}, {"member": "e⁻ + GeMeCl3 → GeMeCl2 + Cl⁻", "ωB97M-V": 0.43, "PBE0-D3(BJ)": 0.45, "r²SCAN-D4": 0.37, "B2GP-PLYP-D3(BJ)": 0.5, "CCSD(T)": 0.54}, {"member": "e⁻ + GeCl4 → GeCl3 + Cl⁻", "ωB97M-V": 0.18, "PBE0-D3(BJ)": 0.19, "r²SCAN-D4": 0.11, "B2GP-PLYP-D3(BJ)": 0.25, "CCSD(T)": 0.31}], "agreement": {"margin": 0.05, "all methods": {"on_each_member's_sign": {"agree": 4, "disagree": 0}, "on_each_pair's_order": {"agree": 6, "disagree": 0}}, "PBE0-D3(BJ) against ωB97M-V": {"on_each_member's_sign": {"agree": 4, "disagree": 0}, "on_each_pair's_order": {"agree": 6, "disagree": 0}, "mean_difference": 0.015, "mean_absolute_difference_as_percent_of_the_mean_size": 2.7, "mean_absolute_difference_in_changes_between_members_as_percent_of_their_mean_size": 1.6}, "r²SCAN-D4 against ωB97M-V": {"on_each_member's_sign": {"agree": 4, "disagree": 0}, "on_each_pair's_order": {"agree": 6, "disagree": 0}, "mean_difference": -0.055, "mean_absolute_difference_as_percent_of_the_mean_size": 9.9, "mean_absolute_difference_in_changes_between_members_as_percent_of_their_mean_size": 4.0}, "B2GP-PLYP-D3(BJ) against ωB97M-V": {"on_each_member's_sign": {"agree": 4, "disagree": 0}, "on_each_pair's_order": {"agree": 6, "disagree": 0}, "mean_difference": 0.0625, "mean_absolute_difference_as_percent_of_the_mean_size": 11.3, "mean_absolute_difference_in_changes_between_members_as_percent_of_their_mean_size": 2.8}, "CCSD(T) against ωB97M-V": {"on_each_member's_sign": {"agree": 4, "disagree": 0}, "on_each_pair's_order": {"agree": 6, "disagree": 0}, "mean_difference": 0.0975, "mean_absolute_difference_as_percent_of_the_mean_size": 17.6, "mean_absolute_difference_in_changes_between_members_as_percent_of_their_mean_size": 9.3}}}, {"quantity": "the threshold at 0 K of dissociative ionisation, in eV", "methods_and_checks": ["A threshold is the least energy that an electron has to bring for the parts at rest, with no barrier or resonance calculated, and a negative one means that the step gives out energy. Single points in PySCF, in a triple-zeta basis with diffuse functions (quadruple zeta for CCSD(T)), on ωB97X-D3(BJ) structures, with a shared spin–orbit shift and, unless the value is vertical, zero-point energy. A member may never have been made. Each ion has the lowest form that any start reached. Other isomers weren't searched for, and may lie lower. The check that follows covers only the members that are marked as within it. On 16 measured thresholds of dissociative ionisation (of halomethanes, three hydrides and three carbonyls), ωB97M-V is off by a mean of 0.25 eV (2.1%), which passes the limit of 3% that was set beforehand, as do its trends."], "members": [{"member": "e⁻ + GeMe3Cl → GeMe3⁺ + Cl + 2 e⁻", "ωB97M-V": 10.74, "PBE0-D3(BJ)": 10.71, "r²SCAN-D4": 10.8, "B2GP-PLYP-D3(BJ)": 10.73, "CCSD(T)": 10.83}, {"member": "e⁻ + GeMe2Cl2 → GeMe2Cl⁺ + Cl + 2 e⁻", "ωB97M-V": 11.17, "PBE0-D3(BJ)": 11.15, "r²SCAN-D4": 11.22, "B2GP-PLYP-D3(BJ)": 11.15, "CCSD(T)": 11.24}, {"member": "e⁻ + GeMeCl3 → GeMeCl2⁺ + Cl + 2 e⁻", "ωB97M-V": 11.67, "PBE0-D3(BJ)": 11.64, "r²SCAN-D4": 11.69, "B2GP-PLYP-D3(BJ)": 11.64, "CCSD(T)": 11.71}, {"member": "e⁻ + GeCl4 → GeCl3⁺ + Cl + 2 e⁻", "ωB97M-V": 12.26, "PBE0-D3(BJ)": 12.24, "r²SCAN-D4": 12.28, "B2GP-PLYP-D3(BJ)": 12.22, "CCSD(T)": 12.27}], "agreement": {"margin": 0.05, "all methods": {"on_each_member's_sign": {"agree": 4, "disagree": 0}, "on_each_pair's_order": {"agree": 6, "disagree": 0}}, "PBE0-D3(BJ) against ωB97M-V": {"on_each_member's_sign": {"agree": 4, "disagree": 0}, "on_each_pair's_order": {"agree": 6, "disagree": 0}, "mean_difference": -0.025, "mean_absolute_difference_as_percent_of_the_mean_size": 0.2, "mean_absolute_difference_in_changes_between_members_as_percent_of_their_mean_size": 0.8}, "r²SCAN-D4 against ωB97M-V": {"on_each_member's_sign": {"agree": 4, "disagree": 0}, "on_each_pair's_order": {"agree": 6, "disagree": 0}, "mean_difference": 0.0375, "mean_absolute_difference_as_percent_of_the_mean_size": 0.3, "mean_absolute_difference_in_changes_between_members_as_percent_of_their_mean_size": 3.0}, "B2GP-PLYP-D3(BJ) against ωB97M-V": {"on_each_member's_sign": {"agree": 4, "disagree": 0}, "on_each_pair's_order": {"agree": 6, "disagree": 0}, "mean_difference": -0.025, "mean_absolute_difference_as_percent_of_the_mean_size": 0.2, "mean_absolute_difference_in_changes_between_members_as_percent_of_their_mean_size": 2.0}, "CCSD(T) against ωB97M-V": {"on_each_member's_sign": {"agree": 4, "disagree": 0}, "on_each_pair's_order": {"agree": 6, "disagree": 0}, "mean_difference": 0.0525, "mean_absolute_difference_as_percent_of_the_mean_size": 0.5, "mean_absolute_difference_in_changes_between_members_as_percent_of_their_mean_size": 5.3}}}, {"quantity": "the threshold at 0 K of dissociative attachment, with the electron on what remains, in eV", "methods_and_checks": ["A threshold is the least energy that an electron has to bring for the parts at rest, with no barrier or resonance calculated, and a negative one means that the step gives out energy. Single points in PySCF, in a triple-zeta basis with diffuse functions (quadruple zeta for CCSD(T)), on ωB97X-D3(BJ) structures, with a shared spin–orbit shift and, unless the value is vertical, zero-point energy. A member may never have been made. Each ion has the lowest form that any start reached. Other isomers weren't searched for, and may lie lower. Thresholds of attachment aren't checked against measurements."], "members": [{"member": "e⁻ + GeMe3Cl → GeMe3⁻ + Cl", "ωB97M-V": 3.29, "PBE0-D3(BJ)": 3.35, "r²SCAN-D4": 3.31, "B2GP-PLYP-D3(BJ)": 3.31, "CCSD(T)": 3.24}, {"member": "e⁻ + GeMe2Cl2 → GeMe2Cl⁻ + Cl", "ωB97M-V": 2.23, "PBE0-D3(BJ)": 2.32, "r²SCAN-D4": 2.3, "B2GP-PLYP-D3(BJ)": 2.28, "CCSD(T)": 2.24}, {"member": "e⁻ + GeMeCl3 → GeMeCl2⁻ + Cl", "ωB97M-V": 1.1, "PBE0-D3(BJ)": 1.2, "r²SCAN-D4": 1.19, "B2GP-PLYP-D3(BJ)": 1.17, "CCSD(T)": 1.16}, {"member": "e⁻ + GeCl4 → GeCl3⁻ + Cl", "ωB97M-V": -0.1, "PBE0-D3(BJ)": -0.03, "r²SCAN-D4": -0.03, "B2GP-PLYP-D3(BJ)": -0.05, "CCSD(T)": -0.01}], "agreement": {"margin": 0.05, "all methods": {"on_each_member's_sign": {"agree": 3, "disagree": 0, "too_close_to_tell": 1}, "on_each_pair's_order": {"agree": 6, "disagree": 0}}, "PBE0-D3(BJ) against ωB97M-V": {"on_each_member's_sign": {"agree": 3, "disagree": 0, "too_close_to_tell": 1}, "on_each_pair's_order": {"agree": 6, "disagree": 0}, "mean_difference": 0.08, "mean_absolute_difference_as_percent_of_the_mean_size": 4.8, "mean_absolute_difference_in_changes_between_members_as_percent_of_their_mean_size": 1.2}, "r²SCAN-D4 against ωB97M-V": {"on_each_member's_sign": {"agree": 3, "disagree": 0, "too_close_to_tell": 1}, "on_each_pair's_order": {"agree": 6, "disagree": 0}, "mean_difference": 0.0625, "mean_absolute_difference_as_percent_of_the_mean_size": 3.7, "mean_absolute_difference_in_changes_between_members_as_percent_of_their_mean_size": 1.9}, "B2GP-PLYP-D3(BJ) against ωB97M-V": {"on_each_member's_sign": {"agree": 3, "disagree": 0, "too_close_to_tell": 1}, "on_each_pair's_order": {"agree": 6, "disagree": 0}, "mean_difference": 0.0475, "mean_absolute_difference_as_percent_of_the_mean_size": 2.8, "mean_absolute_difference_in_changes_between_members_as_percent_of_their_mean_size": 1.3}, "CCSD(T) against ωB97M-V": {"on_each_member's_sign": {"agree": 3, "disagree": 0, "too_close_to_tell": 1}, "on_each_pair's_order": {"agree": 6, "disagree": 0}, "mean_difference": 0.0275, "mean_absolute_difference_as_percent_of_the_mean_size": 3.1, "mean_absolute_difference_in_changes_between_members_as_percent_of_their_mean_size": 4.2}}}]}